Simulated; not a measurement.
{"formula": "Sm2Sn2O7", "space_group": "Fd-3m", "property": "orbital make-up of the electronic states", "method": {"name": "r²SCAN, with Löwdin's projections of the states", "program": "our DFT code", "known_error": "In our tests on 61 crystals, our DFT code and VASP agreed within 0.05 eV on a centre and 1 point on a share nine times in ten, but another choice of orbitals often changes a share by 10 to 60% of itself, and typically moves a centre by 0.1 eV, or by 0.3 for an early metal's d and 0.7 for a metal's p."}, "notes": ["Our DFT code projects the states on free atoms' orbitals, made orthogonal by Löwdin's method, and our own script averages over energy, so counts and shares are approximate.", "A shell's centre is the mean energy of the middle 80% of its filled states, over all its element's atoms, and its marks are the means around their 10% and 90% points. Its count includes its share of the bonds, so a formally empty shell has one too.", "What a shell has below the lowest energy that is counted, as in the 2s bands of N, O and F, is left out, so its count can be short.", "Energies are from the valence-band top, and states are counted down to −12 eV, or −17 for Sn 5s. A shell may have gaps between its marks, so its centre is a mean and needn't be a level. Weight in a distant band can pull a mark far out, and the centre too.", "The shares of the highest filled and the lowest empty state are means over any states that are degenerate with them. Those within 0.3 eV can differ, since a flatter band nearby can outweigh that state.", "The d shell of Sm is wide enough to take in part of the neighbours' states, so its weight in the filled states can be too high.", "These states are calculated without spin–orbit coupling, which would split Sn 5p.", "The remaining notes are on the crystal's structure and ground state.", "Sm is calculated as trivalent, with its 4f electrons held in the core, so their moment and levels are left out. Its PAW file is pslibrary's, regenerated with an added f projector that was set by agreement with VASP.", "Sm's empty 4f level may really lie below the conduction band, and narrow the gap.", "The gap in r²SCAN is usually too narrow, unless a real 4f level lies inside it.", "The ground state's values with spin–orbit coupling are our DFT code's without it, plus the changes that VASP finds in r²SCAN, since our DFT code can't add it with our PAW files that hold 4f electrons in the core."], "caution": "Some of these results are doubtful; see the notes after them.", "structure": {"origin_choice": 2, "cell": {"a": 10.526}, "sites": [["Sm", "16c", 0, 0, 0], ["Sn", "16d", 0.5, 0.5, 0.5], ["O", "8a", 0.125, 0.125, 0.125], ["O", "48f", 0.4154, 0.125, 0.125]], "relaxed_in": "r²SCAN", "starting_structure": "a calculated one from the Materials Project"}, "values": {"filled_shells": {"Sm 5d": {"electrons_per_atom": 1.1, "centre_eV": -2.35, "lower_mark_eV": -3.9, "upper_mark_eV": -1.0}, "Sn 5s": {"electrons_per_atom": 0.7, "centre_eV": -6.04, "lower_mark_eV": -9.5, "upper_mark_eV": -3.8}, "Sn 5p": {"electrons_per_atom": 0.9, "centre_eV": -3.47, "lower_mark_eV": -4.9, "upper_mark_eV": -1.7}, "O 2p": {"electrons_per_atom": 5.0, "centre_eV": -1.93, "lower_mark_eV": -4.5, "upper_mark_eV": -0.5}}, "shares_within_0.3_eV_of_the_valence_band_top_percent": {"O 2p": 96, "Sm 5d": 1, "the rest": 2}, "shares_within_0.3_eV_of_the_conduction_band_bottom_percent": {"Sn 5s": 34, "O 2p": 17, "Sm 5d": 2, "Sn 5p": 1, "the rest": 46}, "shares_of_the_highest_filled_state_percent": {"O 2p": 96, "Sm 5d": 1, "the rest": 2}, "shares_of_the_lowest_empty_state_percent": {"Sn 5s": 34, "O 2p": 14, "Sm 5d": 2, "the rest": 50}}, "ground_state": {"method": "r²SCAN", "program": "our DFT code", "energy_above_hull_meV_per_atom": 0, "magnetic_order_without_4f_moments": "none"}, "notes_on_the_results": {"notes": ["The rest of the states lies in shells that aren't named, such as most elements' outer s, or in no orbital, as between the atoms. At the conduction-band bottom it is so large that the named shells are a poor description. Most metals' empty p shells aren't projected on, so their neighbours' counts and shares take in part of that weight."]}, "run_times": {"this_property": ["Our DFT code, r²SCAN single point with density of states (22 atoms, 4×4×4 k-mesh, 9×9×9 k-mesh for the density of states): 14 s on 16 vCPUs (AMD EPYC)."]}}